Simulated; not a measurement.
{"formula": "GeSiS4", "space_group": "I-4", "property": "point defect", "of": {"defect": "Ge vacancy"}, "method": {"name": "r²SCAN supercell at one k-point, searched from several starting structures in PBEsol, corrected for its size, and set against HSE06's band edges", "program": "VASP 6.6.1, with our DFT code for the band edges and the permittivity, and pydefect 0.10.1 for the correction", "known_error": "This sort of defect wasn't checked systematically, but donors' levels deeper than 0.1 eV were 0.4 eV from measured ones on average, and anion vacancies' 0.6 eV; formation energies were 0.5 eV off for Schottky and Frenkel pairs, nearly all in halides, and a like calculation of neutral oxygen vacancies was 0.8 eV off."}, "notes": ["Charges from +2 to −4 were calculated, in a supercell of 48 atoms whose images lie 11.2 Å apart. There, at one mean-value k-point, away from Γ, VASP relaxed 44 defect structures with PBEsol, and then, with r²SCAN, the best at each charge that the defect held. A relaxation stops, often at its first step in the second functional, once it is predicted to gain under 4 meV more in the first or 8 meV in the second, and that gain is counted. One that runs out of steps may have up to 50 meV left. The size correction (after Kumagai and Oba) uses a static permittivity of 7.2 to 8.6 by axis.", "At a charge of −2 or above, the vacancy's holes can bond the anions around it in many ways. So further starting structures brought those anions together, or moved one towards the empty site. The most promising new structures, if any, were also relaxed in r²SCAN, and count where it finds them clearly lower. A still lower one isn't ruled out.", "The remaining notes are on the crystal's structure and ground state.", "The gap in r²SCAN is typically 20 to 30% too narrow, by our tests."], "caution": "Some of these results are doubtful; see the notes after them.", "structure": {"cell": {"a": 5.616, "c": 8.853}, "sites": [["Ge", "2a", 0, 0, 0], ["Si", "2c", 0, 0.5, 0.25], ["S", "8g", 0.223, 0.2591, 0.1288]], "relaxed_in": "r²SCAN", "starting_structure": "a calculated one from the Alexandria database"}, "values": {"host_band_gap_eV": 3.58, "stable_charges": [2, 0, -2], "further_charges_may_be_stable": true, "transition_levels": [{"charges": "+2/0", "above_valence_band_eV": 1.03, "below_conduction_band_eV": 2.55}, {"charges": "0/-2", "above_valence_band_eV": 2.51, "below_conduction_band_eV": 1.07}], "formation_energy_with_fermi_level_at_valence_band_top_eV": {"+2": 0.22, "+1": 1.3, "0": 2.29, "-1": 4.82, "-2": 7.31, "-4": 14.49}, "formation_energy_with_fermi_level_in_mid_gap_eV": 2.29, "growth_for_these_energies": {"favours_the_defect": "most", "chemical_potentials_from_elements_at_0_K_eV": {"Ge": -1.21}, "in_equilibrium_with": ["the phases into which the crystal would decompose, in its place", "elemental S", "solid GeS₂ from the Materials Project"]}, "opposite_growth": {"chemical_potentials_from_elements_at_0_K_eV": {"Ge": 0.0}, "in_equilibrium_with": ["the phases into which the crystal would decompose, in its place", "elemental Ge"], "adds_to_formation_energy_eV": 1.21}, "capture_of_a_carrier": {"charge_before": -2, "captures": "hole", "zero_phonon_line_eV": 2.49, "relaxation_energy_eV": 0.51, "mean_phonon_energy_meV": 37, "huang_rhys_factor": null, "classical_barrier_to_nonradiative_capture_eV": 1.93, "emission_peak_if_radiative_eV": 1.98, "emission_width_at_300_K_eV": 0.41}}, "ground_state": {"method": "r²SCAN", "program": "our DFT code", "energy_above_hull_meV_per_atom": 9, "magnetic_order": "none"}, "notes_on_the_results": {"notes": ["Aligned by the mean electrostatic potential, HSE06's valence-band top lies 0.46 eV below r²SCAN's, and its conduction-band bottom 0.30 eV above r²SCAN's, whose gap is 2.82 eV with the supercell's settings. Unless it is said below, a deep level stays put while those edges move, so its depth changes by that edge's shift.", "The level (+2/0) takes more than one electron at once, but there the charge +1 lies 0.04 eV higher, so near that a negative U isn't shown. The level (0/−2) takes more than one electron at once, but there the charge −1 lies 0.03 eV higher, so near that a negative U isn't shown.", "At a charge of −2, its 4 nearest S (at first 2.23 Å away) move by up to 0.2 Å outwards and 0.7 Å inwards, and two S have formed a bond of 2.09 Å. At a charge of 0, its 4 nearest S (at first 2.23 Å away) move about 0.4 Å inwards, and 4 atoms have between them formed 2 S–S bonds of 2.11 Å. At a charge of +2, one S atom nearby moves 2.3 Å, into the empty site, and then has 3 S at 2.09 Å.", "At a charge of −4 it or the atoms near it can rearrange, but the best such structure that was found misses being stable by 0.03 eV where it comes nearest: its 4 nearest S (at first 2.23 Å away) move about 0.05 Å outwards.", "These energies put the crystal 9 meV per atom above its competing phases of other formulas, which is within the functional's error, so it is taken as level with them, which narrows the chemical potentials' range or fixes them.", "At a charge of −2 the defect can capture a hole from the valence-band top, which frees 2.49 eV. The atoms then move, by 6.6 amu^½ Å in mass-weighted distance, and give 0.51 eV to phonons, so the emission peaks at 1.98 eV. Of that relaxation, 0.11 eV is the correction for the cell's size, mostly for the ions' polarisation beyond it. The motion and its forces are only those within the cell. By the forces that set off that motion, the phonons' mean energy is 37 meV, and so the Huang–Rhys factor is 14. That makes the band 0.32 eV wide at half its height in the cold, and 0.41 eV at 300 K. The two states' parabolas cross 1.9 eV up, which is the classical barrier to capture without light. Any error in HSE06's gap passes into these energies. This capture is at the level (−1/−2), 2.49 eV above the valence-band top and 1.09 eV below the conduction-band bottom. That isn't among the levels above, since the state at a charge of −1 misses being stable by 0.03 eV where it comes nearest. In that state, with one unpaired electron and 86% of the atoms' spin on two S, its 4 nearest S (at first 2.23 Å away) move by 0.1 to 0.6 Å inwards, and two S have formed a bond of 2.10 Å. Stiff modes rule the phonons' mean energy, and far softer ones the atoms' motion, so that Huang–Rhys factor can't be trusted. In our tests in GaN, this method's emission peaks were 0.15 to 0.9 eV too low.", "With the Fermi level at the valence-band top, the formation energy is 10.91 eV at a charge of −3. By these runs that charge is never stable, and in a larger cell the defect may not keep it.", "The size correction reaches 4.8 eV, so the energy at a charge of −4 is less sure. At a charge of +2 it has in effect become S on Ge's site beside a vacancy of S. No barrier to that change was calculated, so a plain vacancy may persist, with other levels. Only the nearest neighbours are listed, so longer bonds may be left out. HSE06 often makes so wide a gap too narrow, by a few tenths of an eV or, in the widest, by over 2 eV, so levels may lie further from one edge or both than is given, and one just inside the true gap may be missed. The edges' error also passes into the formation energies of charged states, and of those with a shallow or localised carrier."]}, "run_times": {"this_property": ["Our DFT code, r²SCAN single point (6 atoms, 4×4×4 k-mesh): 13 s on 4 vCPUs (AMD EPYC 7571).", "Our DFT code, HSE06 single point with band energies (6 atoms, 4×4×4 k-mesh, bands at 2 k-points): 17 s on 16 vCPUs (AMD EPYC).", "Our DFT code, r²SCAN single point with band energies (6 atoms, 5×5×5 k-mesh, bands at 4 k-points): 7 s on 4 vCPUs (AMD EPYC).", "Our DFT code, r²SCAN DFPT Γ-point phonons, permittivity and Born charges with their ground state (6 atoms, 4×4×4 k-mesh, further k-points of its own for the field's response): 29 s on 4 vCPUs (Intel Xeon Platinum 8488C).", "pydefect, finite-size charge corrections, 48 runs: 2 to 3 s each on 4 vCPUs, summing to 98 s.", "Its runs, timed or not, include those on the perfect crystal, and any on an element, but not those behind its hull of competing phases."]}}